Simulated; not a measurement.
{"formula": "Ag2HgSiS4", "space_group": "Pmn2_1", "property": "point defect", "of": {"defect": "Ag on Hg's site"}, "method": {"name": "HSE06 supercell at one k-point, with the atoms held where r²SCAN left them after a search in PBEsol, and corrected for its size", "program": "VASP 6.6.1, with our DFT code for the band gap and the permittivities, and pydefect 0.10.1 for the correction"}, "notes": ["Charges from +3 to −3 were calculated, in a supercell of 48 atoms whose images lie 9.7 Å apart. There, at one mean-value k-point, away from Γ, VASP relaxed 24 defect structures with PBEsol, and then, with r²SCAN, the best at each charge that the defect held. A relaxation stops, often at its first step in the second functional, once it is predicted to gain under 4 meV more in the first or 8 meV in the second, and that gain is counted. One that runs out of steps may have up to 50 meV left. The size correction (after Kumagai and Oba) uses a static permittivity of 9.7 to 16.7 by axis.", "Where Ag has a partly filled d or f shell, its levels are less sure, since its structures and spins come from semilocal functionals, and a hybrid too can misplace such a shell.", "Only the nearest neighbours are listed, so longer bonds may be left out.", "The remaining notes are on the crystal's structure and ground state.", "r²SCAN puts Cu's and Ag's filled d levels too high, so such a compound's gap is typically 0.6 to 1.1 eV too narrow, and can close."], "caution": "Some of these results are doubtful; see the notes after them.", "values": {"host_band_gap_eV": 1.65, "stable_charges": [0, -1], "transition_levels": [{"charges": "0/-1", "above_valence_band_eV": null, "below_conduction_band_eV": null}]}, "structure": {"cell": {"a": 7.665, "b": 7.04, "c": 6.636}, "sites": [["Ag", "4b", 0.2412, 0.1707, 0], ["Hg", "2a", 0, 0.3673, 0.4858], ["Si", "2a", 0, 0.6756, 0.9825], ["S", "2a", 0, 0.3913, 0.8726], ["S", "2a", 0, 0.6852, 0.3037], ["S", "4b", 0.2252, 0.827, 0.8778]], "relaxed_in": "r²SCAN", "starting_structure": "a guess, made by putting other elements into another crystal's structure, and relaxing or resizing it with learned potentials"}, "ground_state": {"method": "r²SCAN", "program": "our DFT code", "energy_above_hull_meV_per_atom": 0, "magnetic_order": "none"}, "notes_on_the_results": {"notes": ["VASP then ran HSE06 on four of the defect's structures and on the perfect cell, with the atoms held. Those are the states that were stable in r²SCAN or might become so, with any other spin that lay lowest in PBEsol but that neither of the two could hold, and the hybrid hasn't tested any other charge. The valence-band top is the perfect cell's highest level, moved by r²SCAN's step from its k-point to the true top, and the gap of 1.7 eV is HSE06's by our DFT code. These values leave out spin–orbit coupling, which hardly changes the ground state's gap.", "A carrier is widely spread in the hybrid. In so small a cell its exchange with itself and the size correction then make its level too deep, so that isn't settled. In our tests such acceptors came out 0.15 to 0.35 eV deeper than measured.", "As the Fermi level rises through the gap, the defect's charge goes from 0 to −1. (0/−1) isn't settled, and came out 0.08 eV above the valence-band top and 1.57 eV below the conduction-band bottom. No positive state was found to be stable in the gap (though the crossing (+1/0) lies only 0.40 eV inside the valence band).", "Counting from the valence-band top, the study from r²SCAN's energies, in the same gap, has (0/−1) shallow, about 0.074 eV from the valence-band top by a hydrogen-like model.", "At a charge of −1, it has 4 S at 2.54 to 2.60 Å, where Hg had 4 S at 2.54 to 2.61 Å. At a charge of 0, with one unpaired electron and 44% of the atoms' spin on five S and one Ag, it has 4 S at 2.52 to 2.58 Å, where Hg had 4 S at 2.54 to 2.61 Å.", "At a charge of 0 a carrier has a wide orbital, which in so small a cell gains up to 0.12 eV too much by exchange with itself, so it may be bound that much less."], "on_the_method": {"known_error": "This sort of defect wasn't checked systematically, but donors' levels deeper than 0.1 eV were 0.3 eV from measured ones on average, and anion vacancies' 0.5 eV."}}, "run_times": {"this_property": ["Our DFT code, r²SCAN single point (16 atoms, 36 k-points): 14 s on 4 vCPUs (AMD EPYC).", "Our DFT code, HSE06 single point (16 atoms, 54 k-points): 2.8 min on 16 vCPUs (AMD EPYC).", "Our DFT code, r²SCAN single point with band energies (16 atoms, 54 k-points, bands at 4 k-points): 20 s on 4 vCPUs (AMD EPYC).", "Our DFT code, r²SCAN DFPT Γ-point phonons, permittivity and Born charges with their ground state (16 atoms, 72 k-points, 294-point k-mesh for the density and further k-points of its own for the field's response): 4.0 min on 16 vCPUs (AMD EPYC).", "Our DFT code, r²SCAN DFPT Γ-point phonons with their ground state (16 atoms, 250 k-points): 3.8 min on 16 vCPUs (AMD EPYC).", "pydefect, finite-size charge corrections, 30 runs: 2 to 3 s each on 4 vCPUs (AMD EPYC), summing to 72 s.", "Its runs, timed or not, include those on the perfect crystal, and the semilocal search for the defect's structures."]}}